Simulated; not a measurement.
{"formula": "W7Mo", "space_group": "R-3m", "property": "orbital make-up of the electronic states", "method": {"name": "r²SCAN, with Löwdin's projections of the states", "program": "our DFT code", "known_error": "In our tests on 61 crystals, our DFT code and VASP agreed within 0.05 eV on a centre and 1 point on a share nine times in ten, but another choice of orbitals often changes a share by 10 to 60% of itself, and typically moves a centre by 0.1 eV, or by 0.3 for an early metal's d and 0.7 for a metal's p."}, "notes": ["Our DFT code projects the states on free atoms' orbitals, made orthogonal by Löwdin's method, and our own script averages over energy, so counts and shares are approximate.", "A shell's centre is the mean energy of the middle 80% of its filled states, over all its element's atoms, and its marks are the means around their 10% and 90% points. Its count includes its share of the bonds, so a formally empty shell has one too.", "Energies are from the Fermi level, and states are counted down to −17 eV. A shell may have gaps between its marks, so its centre is a mean and needn't be a level. Weight in a distant band can pull a mark far out, and the centre too.", "Densities of states are of both spins, and are converged to about 5%, except beside narrow peaks and in dips. Those at the Fermi level are averaged over about 0.1 eV, so beside a steep edge they take in its tail.", "The rest of the states lies in shells that aren't named, such as most elements' outer s, or in no orbital, as between the atoms. Most metals' empty p shells aren't projected on, so their neighbours' counts and shares take in part of that weight.", "These states are calculated without spin–orbit coupling, which would split W 5d."], "values": {"filled_shells": {"W 5d": {"electrons_per_atom": 4.9, "centre_eV": -3.25, "lower_mark_eV": -5.5, "upper_mark_eV": -1.3}, "Mo 4d": {"electrons_per_atom": 5.2, "centre_eV": -3.16, "lower_mark_eV": -5.4, "upper_mark_eV": -1.3}}, "states_at_the_fermi_level_per_eV_per_atom": 0.37, "mean_states_per_eV_per_atom_in_ranges_from_the_fermi_level": {"−1.5 to 0 eV": 0.44, "−0.3 to 0 eV": 0.36, "0 to 0.3 eV": 0.49, "0 to 1.5 eV": 0.69}, "shares_at_the_fermi_level_percent": {"W 5d": 74, "Mo 4d": 13, "the rest": 14}, "states_at_the_fermi_level_per_eV_per_atom_of_its_element": {"W 5d": 0.32, "Mo 4d": 0.38}}, "structure": {"cell": {"a": 8.956, "c": 10.97}, "sites": [["W", "6c", 0, 0, 0.1251], ["W", "18h", 0.1666, 0.8334, 0.4583], ["W", "18h", 0.1666, 0.8334, 0.7083], ["Mo", "6c", 0, 0, 0.3751]], "relaxed_in": "r²SCAN", "starting_structure": "a calculated one from the Alexandria database"}, "ground_state": {"method": "r²SCAN", "program": "our DFT code", "energy_above_hull_meV_per_atom": 0, "magnetic_order": "none"}, "notes_on_the_results": {"notes": ["Within 1.5 eV of the Fermi level the density of states, per eV and atom and averaged over about 0.1 eV, is highest (0.98) at the upper end of that range. Within 1.5 eV of the Fermi level it is lowest (0.33) at −0.65 eV."]}, "run_times": {"this_property": ["Our DFT code, r²SCAN single point with density of states (16 atoms, 6×6×6 k-mesh, 11×11×11 k-mesh for the density of states): 32 s on 16 vCPUs (AMD EPYC)."]}}